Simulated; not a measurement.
{"material": "amorphous Ge₃₀S₃₉Se₃₁", "family": "selector and phase-change alloys", "design": {"base": "Ge", "second": "Se", "second_percent": 31, "third": "S", "third_percent": 39, "fourth": null, "fourth_percent": 0}, "nominal_atomic_percent": {"Ge": 30.0, "S": 39.0, "Se": 31.0}, "method": "One cell of this glass, which learned potentials quenched from the melt and DFT then relaxed. One cell's values scatter about the glass's. The melts were cooled under a load, which was chosen to bring six trial glasses near their measured densities. So fast a quench leaves more disorder than a real glass has, and the composition may really crystallise or unmix. VASP then calculated the cells in r²SCAN+rVV10 at one k-point, without spin. A cell counts as relaxed if no force is over 0.15 eV/Å. A learned potential proposes how the ions follow a strain or a field, and directions in which it slides are pinned. That can leave one cell's modulus a fifth too high. The moduli are Voigt's averages, an upper bound. Neighbours are counted within 0.4 Å of the sum of their covalent radii but not across four-membered rings, and their means are over the atoms. The mean bond length averages each kind of bond's median. The formation energy is from the elements' crystals and molecules, whose runs had their own cutoff and k-meshes, with no correction. The electrons' responses are plain r²SCAN's. The spectrum is of independent electrons on a finer mesh, with the empty bands raised by HSE06's shift. Tauc's line is fitted where α is 100,000 to 400,000 per cm. The index is at 1550 nm, from that spectrum alone. The index leaves out the defects' absorption, below the Tauc gap or under 0.25 eV in r²SCAN. A nearly gapless cell's index can be a fifth from the others'.", "check_against_measurements": {"summary": "Against measurements on chalcogenide films and glasses, this method's mean error, and its root-mean-square error in a change, were: density 3% low and 4% (32 cases, and 1 with no value); Young's modulus 14% low and 20% (32 cases); index 7% high and 11% (18 cases); dielectric constant κ 4% high and 24% (8 cases, and 2 with no value); Tauc gap 22% low and 29% (27 cases). Over amorphous materials of all sorts, they were 1% high and 2% for 50 bond lengths, and 1% high and 13% for 53 coordination numbers. Between like materials the Tauc gap did no better than predicting no change. There were too few cases to judge dielectric constant κ. No formation energy or thermal conductivity was compared.", "properties": {"density": {"bar": "met", "least_change_taken_as_resolved": "10%"}, "Young's modulus": {"bar": "missed, with an error in a change of 20%, against a bar of 13% and 44% for predicting no change", "least_change_taken_as_resolved": "22%"}, "refractive index": {"bar": "missed, with an error in a change of 11%, against a bar of 3.5% and 22% for predicting no change", "least_change_taken_as_resolved": "13%"}, "mean bond length": {"bar": "missed, with an error in a change of 2.7% among films, against a bar of 2% and 22% for predicting no change", "least_change_taken_as_resolved": "4%"}, "mean coordination number": {"bar": "missed, with an error in a change of 13% (15% among films), against a bar of 10% and 69% for predicting no change", "least_change_taken_as_resolved": "17%"}}, "failed": {"Tauc gap, between like materials": "an error in a change of 29%, against a bar of 9% and 24% for predicting no change"}}, "atoms_in_the_cell": {"Ge": 30, "S": 39, "Se": 31}, "density_g_per_cm3": 3.421, "youngs_modulus_gpa": 16.745, "mean_coordination": 2.6, "mean_bond_length_angstrom": 2.293, "formation_energy_ev_per_atom": -0.216, "static_dielectric_constant": 7.208, "refractive_index": 2.286, "tauc_gap_ev": 1.582, "bulk_modulus_gpa": 13.037, "shear_modulus_gpa": 6.511, "electronic_dielectric_constant": 5.149, "hse06_gap_between_levels_at_gamma_ev": 1.694, "failures": [], "structure_from_the_learned_potential": {"cubic_cell_side_angstrom": 14.143, "positions_angstrom": {"Ge": [[4.979, 4.857, 8.06], [5.487, 9.924, 0.827], [6.284, 10.494, 6.93], [7.741, 1.531, 4.762], [7.211, 4.387, 9.831], [0.767, 6.703, 9.866], [2.16, 3.183, 0.562], [9.884, 4.003, 11.021], [10.85, 9.671, 13.739], [11.962, 10.951, 6.764], [12.75, 0.612, 11.905], [10.492, 6.0, 5.978], [6.805, 14.067, 7.093], [13.614, 13.149, 4.686], [3.241, 5.871, 2.417], [1.965, 6.658, 13.425], [0.712, 13.888, 9.282], [13.48, 3.081, 9.729], [0.241, 10.262, 9.071], [4.416, 12.893, 1.58], [4.346, 10.539, 3.972], [5.438, 2.009, 0.08], [9.939, 7.132, 3.258], [3.443, 5.703, 5.786], [9.044, 8.572, 6.869], [8.055, 8.826, 13.339], [13.948, 9.036, 12.228], [10.027, 1.166, 12.781], [8.046, 3.543, 2.471], [13.882, 1.355, 2.753]], "S": [[3.871, 3.639, 6.573], [11.752, 9.68, 1.648], [12.67, 3.404, 5.218], [9.987, 7.676, 13.195], [13.36, 1.233, 8.422], [6.394, 11.799, 1.601], [1.138, 12.06, 8.033], [6.067, 0.062, 4.996], [7.129, 12.148, 8.163], [11.841, 6.836, 4.416], [12.373, 10.591, 12.442], [11.75, 0.224, 13.868], [6.967, 8.275, 1.067], [8.189, 0.137, 13.619], [13.848, 2.561, 11.834], [3.374, 9.477, 5.7], [9.004, 10.867, 13.506], [3.657, 2.769, 13.088], [4.143, 14.083, 9.599], [3.488, 12.54, 3.655], [8.512, 5.788, 10.949], [2.997, 3.667, 2.568], [8.698, 1.091, 6.736], [7.177, 8.718, 8.022], [2.477, 1.044, 8.934], [1.311, 10.124, 11.006], [4.079, 10.662, 7.227], [10.844, 0.644, 10.732], [4.016, 6.807, 7.645], [3.835, 9.321, 2.194], [6.445, 0.66, 12.699], [6.957, 3.615, 4.418], [0.677, 11.275, 4.655], [7.174, 4.833, 7.652], [12.135, 13.122, 6.362], [5.033, 4.419, 10.242], [1.414, 6.965, 3.2], [10.568, 7.26, 7.836], [4.967, 10.229, 12.812]], "Se": [[8.366, 2.389, 10.187], [9.802, 9.402, 2.611], [4.869, 6.396, 4.038], [9.708, 10.645, 6.04], [0.884, 8.617, 0.114], [5.678, 1.237, 8.752], [0.971, 4.551, 8.785], [12.997, 7.097, 11.217], [0.715, 8.195, 7.967], [0.954, 0.834, 4.74], [12.885, 3.529, 3.005], [3.256, 12.318, 13.865], [11.59, 4.493, 9.449], [0.206, 13.115, 11.454], [9.495, 5.369, 1.749], [13.288, 9.771, 5.154], [6.331, 8.639, 11.755], [9.127, 1.453, 2.837], [10.592, 3.613, 5.833], [10.464, 3.474, 13.222], [12.435, 13.618, 2.706], [4.075, 6.485, 0.305], [12.021, 10.579, 9.099], [1.001, 1.131, 0.759], [6.683, 10.512, 4.603], [8.357, 6.915, 5.109], [1.172, 5.803, 5.059], [6.727, 3.954, 0.547], [4.963, 1.002, 2.13], [2.742, 6.825, 11.198], [0.586, 4.823, 13.992]]}}, "structure_relaxed_by_dft": {"cubic_cell_side_angstrom": 14.182, "positions_angstrom": {"Ge": [[5.003, 4.869, 8.066], [5.504, 9.948, 0.847], [6.303, 10.476, 6.978], [7.767, 1.534, 4.784], [7.234, 4.381, 9.886], [0.74, 6.743, 9.859], [2.164, 3.209, 0.567], [9.918, 4.025, 11.091], [10.864, 9.667, 13.75], [12.03, 10.952, 6.773], [12.804, 0.631, 11.934], [10.51, 5.986, 5.974], [6.812, 14.085, 7.104], [13.647, 13.175, 4.674], [3.243, 5.912, 2.391], [1.954, 6.676, 13.433], [0.725, 13.933, 9.29], [13.511, 3.098, 9.756], [0.267, 10.296, 9.078], [4.441, 12.906, 1.596], [4.35, 10.553, 4.01], [5.436, 1.994, 0.096], [9.913, 7.174, 3.266], [3.497, 5.753, 5.76], [9.1, 8.592, 6.899], [8.049, 8.797, 13.382], [13.969, 9.077, 12.232], [10.055, 1.184, 12.798], [8.051, 3.569, 2.491], [13.902, 1.378, 2.776]], "S": [[3.877, 3.673, 6.559], [11.756, 9.684, 1.638], [12.751, 3.511, 5.234], [10.005, 7.662, 13.23], [13.388, 1.25, 8.45], [6.425, 11.833, 1.632], [1.164, 12.101, 8.039], [6.111, 0.031, 4.988], [7.118, 12.169, 8.194], [11.845, 6.801, 4.369], [12.395, 10.633, 12.471], [11.782, 0.208, 13.888], [6.993, 8.309, 1.129], [8.206, 0.148, 13.65], [13.936, 2.578, 11.857], [3.359, 9.497, 5.74], [9.002, 10.848, 13.533], [3.647, 2.747, 13.124], [4.163, 0.132, 9.762], [3.503, 12.565, 3.68], [8.537, 5.812, 10.98], [3.013, 3.698, 2.571], [8.706, 1.103, 6.775], [7.251, 8.723, 8.089], [2.476, 1.1, 8.999], [1.331, 10.141, 11.024], [4.089, 10.651, 7.271], [10.9, 0.688, 10.743], [4.112, 6.853, 7.621], [3.851, 9.328, 2.229], [6.454, 0.638, 12.751], [6.961, 3.615, 4.443], [0.689, 11.311, 4.652], [7.21, 4.759, 7.686], [12.182, 13.131, 6.369], [5.038, 4.416, 10.254], [1.441, 7.022, 3.214], [10.623, 7.244, 7.837], [4.978, 10.263, 12.885]], "Se": [[8.389, 2.379, 10.301], [9.822, 9.449, 2.626], [4.914, 6.406, 3.993], [9.768, 10.668, 6.076], [0.864, 8.634, 0.081], [5.702, 1.287, 8.724], [0.867, 4.622, 8.719], [13.007, 7.14, 11.207], [0.751, 8.23, 7.956], [0.928, 0.854, 4.766], [12.907, 3.555, 3.018], [3.288, 12.286, 13.925], [11.613, 4.501, 9.508], [0.192, 13.145, 11.454], [9.4, 5.46, 1.721], [13.334, 9.804, 5.121], [6.333, 8.562, 11.83], [9.172, 1.495, 2.863], [10.671, 3.606, 5.905], [10.535, 3.486, 13.28], [12.477, 13.655, 2.689], [4.071, 6.54, 0.267], [12.078, 10.583, 9.117], [0.995, 1.164, 0.788], [6.685, 10.516, 4.649], [8.369, 6.935, 5.146], [1.222, 5.813, 5.04], [6.735, 3.933, 0.548], [4.946, 0.99, 2.148], [2.714, 6.792, 11.198], [0.585, 4.864, 14.084]]}}, "run_times": ["melt and quench on a learned NEP in LAMMPS, and an anneal on PET-MAD-S 1.6, 6 runs (100 atoms): 1,207 to 1,262 s each on 4 vCPUs (AMD EPYC).", "r²SCAN+rVV10 relaxation in VASP, 6 runs (100 atoms): 325 to 5,673 s each on 16 vCPUs (AMD EPYC, Intel Xeon).", "r²SCAN response to a field in VASP, with no result: 177 s on 16 vCPUs (AMD EPYC).", "r²SCAN+rVV10 elastic constants in VASP, 6 runs (100 atoms): 843 to 2,309 s each on 16 vCPUs (AMD EPYC, Intel Xeon).", "HSE06 levels in VASP, 4 runs (100 atoms): 154 to 2,254 s each on 16 vCPUs (AMD EPYC, Intel Xeon).", "r²SCAN optical spectrum in VASP, 4 runs (100 atoms): 537 to 1,473 s each on 16 vCPUs (AMD EPYC, Intel Xeon).", "r²SCAN response to a field in VASP, 3 runs (100 atoms): 1,710 to 2,308 s each on 16 vCPUs (AMD EPYC).", "r²SCAN+rVV10 force constants in VASP, 3 runs (100 atoms): 836 to 914 s each on 16 vCPUs (Intel Xeon)."]}